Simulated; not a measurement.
{"formula": "ZnSiO3", "space_group": "C2/c", "property": "point defect", "of": {"defect": "Al on Si's site"}, "method": {"name": "HSE06 supercell at one k-point, with the atoms held where r²SCAN left them after a search in PBEsol, and corrected for its size", "program": "VASP 6.6.1, with our DFT code for the band gap and the permittivities, and pydefect 0.10.1 for the correction", "known_error": "Only two deep acceptors' levels were checked, which were 0.06 and 0.13 eV deeper than measured; it binds localised holes less deeply than our study in r²SCAN, by up to 2 eV in the widest gaps."}, "notes": ["Charges from +1 to −1 were calculated, in a supercell of 80 atoms whose images lie 9.8 Å apart. There, at one mean-value k-point, away from Γ, VASP relaxed eight defect structures with PBEsol, and then, with r²SCAN, the best at each charge that the defect held. A relaxation stops, often at its first step in the second functional, once it is predicted to gain under 4 meV more in the first or 8 meV in the second, and that gain is counted. One that runs out of steps may have up to 50 meV left. The size correction (after Kumagai and Oba) uses a static permittivity of 6.1 to 9.9 by axis.", "This Al has no valence electron left to give once the defect's charge is −1, so at +1 the further holes are on the host's atoms, some of which may have formed a new bond. Only the nearest neighbours are listed, so longer bonds may be left out.", "The remaining notes are on the crystal's structure and ground state.", "The measured crystal that matches it was made under high pressure, and may be only metastable at normal pressure.", "The gap in r²SCAN is typically 20 to 30% too narrow, by our tests."], "caution": "Some of these results are doubtful; see the notes after them.", "structure": {"cell": {"a": 9.8, "b": 9.204, "c": 5.294, "beta": 111.72}, "sites": [["Zn", "4e", 0, 0.109, 0.25], ["Zn", "4e", 0, 0.766, 0.25], ["Si", "8f", 0.1976, 0.4154, 0.2334], ["O", "8f", 0.1207, 0.2606, 0.1253], ["O", "8f", 0.1231, 0.0865, 0.644], ["O", "8f", 0.1448, 0.4735, 0.4737]], "relaxed_in": "r²SCAN", "starting_structure": "a measured one from the Crystallography Open Database"}, "values": {"host_band_gap_eV": 5.54, "stable_charges": [1, 0, -1], "further_charges_may_be_stable": true, "transition_levels": [{"charges": "+1/0", "above_valence_band_eV": 0.44, "below_conduction_band_eV": 5.1}, {"charges": "0/-1", "above_valence_band_eV": 1.05, "below_conduction_band_eV": 4.5}]}, "ground_state": {"method": "r²SCAN", "program": "our DFT code", "energy_above_hull_meV_per_atom": 28, "magnetic_order": "none"}, "notes_on_the_results": {"notes": ["VASP then ran HSE06 on three of the defect's structures and on the perfect cell, with the atoms held. Those are the states that were stable in r²SCAN or might become so, and the hybrid hasn't tested any other charge. The valence-band top is the perfect cell's highest level, moved by r²SCAN's step from its k-point to the true top, and the gap of 5.5 eV is HSE06's by our DFT code.", "As the Fermi level rises through the gap, the defect's charge goes from +1 to 0, then −1. (+1/0) lies 0.44 eV above the valence-band top and 5.10 eV below the conduction-band bottom. (0/−1) lies 1.05 eV above the valence-band top and 4.50 eV below the conduction-band bottom.", "Counting from the valence-band top, the study from r²SCAN's energies, in the same gap, has (0/−1) at 1.67 eV. That study's energy at a charge of 0 isn't plain r²SCAN's, whose self-interaction tends to spread a carrier. The trapped hole's energy is taken from its orbital, as calculated in the same structure without that carrier.", "At a charge of −1, it has 4 O at 1.73 to 1.76 Å, where Si had 4 O at 1.63 Å. At a charge of 0, with one unpaired electron and 83% of the atoms' spin on one O, it has 4 O at 1.72 to 1.82 Å, where Si had 4 O at 1.63 Å. At a charge of +1, it has 4 O at 1.68 to 1.84 Å, where Si had 4 O at 1.63 Å, and lies 0.4 Å off the site, and one O atom has moved 1.2 Å off its site.", "At a charge of +1, HSE06 leaves a force of 1.0 eV/Å, net of any in the perfect cell, on an atom, so that state might gain up to some tenths of an eV by relaxing. With self-interaction taken out, the study in r²SCAN traps a hole 1.67 eV from the valence-band top, at a charge of 0. Methods can differ by half an eV or more on such a carrier, even on one structure.", "No starting structure put a second hole into the first one's distortion, so a state with two may lie lower than any here, which would deepen its level or add one.", "In the study in r²SCAN, the last hole at a charge of +1 is bound hardly more deeply, if at all, than one that traps itself in the perfect crystal, which gains 0.60 eV with its self-interaction avoided. So it may belong or pass to the host, and that charge may not be stable. HSE06 often makes so wide a gap too narrow, by a few tenths of an eV or, in the widest, by over 2 eV, so levels may lie further from one edge or both than is given, and one just inside the true gap may be missed."]}, "run_times": {"this_property": ["Our DFT code, r²SCAN single point (20 atoms, 45 k-points): 14 s on 4 vCPUs (Intel Xeon Platinum 8259CL).", "Our DFT code, HSE06 single point with band energies (20 atoms, 24 k-points, bands at 1 k-point): 40 s on 16 vCPUs (AMD EPYC).", "Our DFT code, r²SCAN single point with band energies (20 atoms, 90 k-points, bands at 4 k-points): 15 s on 4 vCPUs (AMD EPYC).", "Our DFT code, r²SCAN DFPT Γ-point phonons, permittivity and Born charges with their ground state (20 atoms, 45 k-points, further k-points of its own for the field's response): 4 s on one H100 GPU.", "pydefect, finite-size charge corrections, 15 runs: 2 to 4 s each on 4 vCPUs (AMD EPYC), summing to 38 s.", "Its runs, timed or not, include those on the perfect crystal, and the semilocal search for the defect's structures."]}}